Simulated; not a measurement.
{"material": "LaOs₂ on CdSe(0001)", "family": "metallic compounds on III–V and II–VI semiconductors", "design": {"semiconductor": "CdSe", "face": "(0001)", "contact": "LaOs2"}, "name": "LaOs₂ on CdSe(0001)", "semiconductor": "CdSe", "semiconductor_face": "(0001)", "contact": "LaOs2", "contact_structure": "relaxed from COD 1537874", "contact_space_group": "Fd-3m", "spin": "none, so any magnetic order is left out", "terminating_element": null, "segregated_element": null, "method": "Periodic cells of alternating semiconductor and contact, each with two interfaces and its own orientation of the contact, which takes the strain. The learned potential PET-MAD chose each cell's endings and arrangement. Our DFT code then relaxed all but the semiconductor's middle in r²SCAN (PAW, 480 eV). A barrier joins r²SCAN's Fermi level to the bulk's HSE06 band edges through the electrostatic potential in that middle, with spin–orbit coupling in the valence edge. It is the named face's, and the interface energy is the mean of that face's and the opposite one's. The interface energy is against the bulk semiconductor and the strained contact, whose strain energy is the learned potential's, at the chemical potentials given, which are in the middle of any range that is left free, and against the pure element for any added atoms. That with no reservoir has each cell at the potentials that favour it least, of those that the two crystals allow. A relaxation has settled once its forces are under 0.12 eV/Å and the next step promises under 0.03 eV, or once they are under 0.35 eV/Å and two steps have gained under 0.03 eV.", "check_against_measurements": {"summary": "This method failed its comparison with measurements on such contacts. Against 47 published barriers of cleanly laid contacts on III–V crystals, nearly all pure metals and two on an antimony-covered face, it was 0.30 eV off (root mean square), and 0.19 eV too low on average. The difference between two contacts on one crystal was 0.22 eV off, which is worse than the 0.17 eV of predicting none, though the difference between two semiconductors under one metal did beat that. These compounds, the ordered alloys and interface energies are unchecked. So these values are this method's, and aren't known to be a real contact's.", "properties": {}}, "notes": ["on this polar face the barrier is rough, as the potential's slope in the semiconductor's middle is followed in a straight line to the face", "every interface is clean and at 0 K; the search lets the outer 3 to 4 Å of each crystal mix, which for a reactive metal can take up most or all of the contact, as that may be only 11 Å thick", "the search is short and can miss the lowest arrangement, and the barriers have no image lowering or band bending", "the k-mesh is shifted to leave out the zone's centre, so states at a band's very edge aren't sampled; a negative barrier means that the Fermi level lies in the band, and its size is rough", "VASP supplied the band edges' small steps from the k-mesh to the true extrema, and the spin–orbit shift", "the search could add or remove outer atoms, so the element that meets the contact needn't be the one that usually ends this face", "the comparison with measurements above has no II–VI crystal; in a separate one, electron barriers on ZnS, ZnTe and CdTe were nearly 0.4 eV too low"], "caution": "Some of these results are doubtful; see the notes after them.", "electron_barrier_eV": -0.77, "hole_barrier_eV": 2.19, "hse06_band_gap_eV": 1.41, "interface_energy_J_per_m2": -1.48, "interface_energy_with_no_reservoir_J_per_m2": -1.03, "values_are": "means over the cells", "cells_without_a_result": 0, "barrier_standard_error_eV": 0.14, "barrier_standard_error_is": "from the 0.14 eV by which such a contact's cells usually scatter", "chemical_potentials_against_the_elements_eV": {"Cd": -0.76, "Se": -0.76, "La": -0.05, "Os": -0.02}, "cells": [{"contact_face": "(111)", "contact_strains_percent": [5.3, 5.3], "area_angstrom2": 114.5, "formula": "Cd49La33Os51Se57", "electron_barrier_eV": -0.77, "hole_barrier_eV": 2.19, "interface_energy_J_per_m2": -1.48, "rough_electron_barrier_at_the_opposite_face_eV": -0.2, "depth_of_the_deepest_atom_whose_bonding_differs_from_the_bulks_angstrom": 4.4, "k_mesh": [4, 4, 1], "largest_force_eV_per_angstrom": 0.11, "relaxation_settled": true, "thickest_mixed_layer_angstrom": 3.2, "contact_atoms": 84, "contact_atoms_over_3.6_angstrom_from_the_semiconductors": 60, "structure_from_the_learned_potential": {"lattice_angstrom": [[-2.173, 11.292, 0.0], [-8.692, -7.528, 0.0], [1.886, 6.147, 42.712]], "species": ["Os", "Os", "Os", "Os", "Os", "Os", "Os", "Os", "Os", "Os", "Os", "Os", "Os", "Os", "La", "La", "La", "Os", "Os", "La", "La", "La", "La", "Se", "Se", "Se", "Se", "Se", "Se", "Se", "Cd", "Se", "Cd", "Cd", "Cd", "La", "Cd", "La", "Cd", "Cd", "Se", "Se", "Se", "Se", "Se", "Se", "Se", "Cd", "Cd", "Cd", "Cd", "Cd", "Cd", "Cd", "Se", "Se", "Se", "Se", "Se", "Se", "Se", "Cd", "Cd", "Cd", "Cd", "Cd", "Cd", "Cd", "Se", "Se", "Se", "Se", "Se", "Se", "Se", "Cd", "Cd", "Cd", "Cd", "Cd", "Cd", "Cd", "Se", "Se", "Se", "Se", "Se", "Se", "Se", "Cd", "Cd", "Cd", "Cd", "Cd", "Cd", "Cd", "Se", "Se", "Se", "Se", "Se", "Se", "Se", "Cd", "Cd", "Cd", "Cd", "Cd", "Cd", "Cd", "Se", "Se", "Se", "Se", "Se", "Se", "Se", "Cd", "Cd", "Cd", "Cd", "Cd", "Cd", "Cd", "La", "Se", "Se", "Se", "Se", "Se", "Se", "Se", "La", "La", "La", "Os", "Os", "La", "Os", "La", "La", "La", "Os", "Os", "Os", "Os", "Os", "Os", "Os", "Os", "Os", "Os", "Os", "Os", "La", "La", "La", "La", "Os", "Os", "Os", "Os", "La", "La", "La", "La", "Os", "Os", "Os", "Os", "Os", "Os", "Os", "Os", "Os", "Os", "Os", "Os", "La", "La", "La", "La", "Os", "Os", "Os", "Os", "La", "La", "La", "La"], "cartesian_positions_angstrom": [[-3.107, 4.736, -18.232], [-7.033, 5.777, -18.378], [-6.29, 0.124, -18.862], [-2.668, 2.304, -18.233], [-3.785, 8.243, -18.104], [-2.106, -0.626, -18.144], [-9.349, -3.449, -18.073], [-7.385, -1.765, -17.811], [-6.834, -4.272, -17.749], [-8.032, 1.477, -17.769], [-8.446, 3.904, -17.677], [-10.557, 2.214, -17.58], [-4.864, 6.183, -17.34], [-4.203, 0.544, -17.548], [-4.519, -2.527, -16.39], [-1.5, 6.505, -16.219], [-0.509, 1.533, -16.143], [-7.871, -3.143, -15.796], [-9.135, 2.552, -15.54], [-3.997, 3.382, -15.554], [-7.797, 5.565, -15.061], [-6.755, 0.158, -15.152], [-3.362, 9.436, -14.769], [-4.767, 6.589, -14.909], [-3.568, 0.258, -15.109], [-1.231, 4.062, -14.242], [-6.714, 3.004, -14.218], [-6.28, -2.93, -13.874], [-9.575, 0.461, -13.749], [-10.134, 4.077, -13.614], [-3.018, 6.12, -12.445], [-6.448, 0.156, -12.126], [-5.466, 4.606, -12.061], [-1.753, 0.48, -11.914], [-3.106, 2.95, -11.962], [-8.378, -2.029, -11.872], [-6.777, 7.107, -11.857], [-8.467, 2.335, -11.755], [-4.083, 8.535, -11.541], [-4.233, -1.181, -11.624], [-6.628, -3.628, -9.617], [-10.746, 3.736, -9.571], [-8.801, 0.008, -9.476], [-6.603, 3.7, -9.461], [-2.033, 3.815, -9.442], [-4.435, 7.558, -9.048], [-4.258, 0.044, -9.142], [-8.634, -5.065, -8.42], [-2.231, 6.269, -8.383], [-6.507, -1.174, -8.397], [-8.73, 2.489, -8.296], [-2.039, -1.157, -8.352], [-4.286, 2.609, -8.424], [-6.702, 6.252, -8.418], [-8.692, -5.018, -5.757], [-2.173, 6.273, -5.757], [-6.519, -1.255, -5.757], [-8.692, 2.509, -5.757], [-2.173, -1.255, -5.757], [-4.346, 2.509, -5.757], [-6.519, 6.273, -5.757], [-6.519, -3.764, -4.877], [-8.692, 0.0, -4.877], [-4.346, 0.0, -4.877], [-6.519, 3.764, -4.877], [0.0, 0.0, -4.877], [-2.173, 3.764, -4.877], [-4.346, 7.528, -4.877], [-6.519, -3.764, -2.212], [-8.692, 0.0, -2.212], [-4.346, 0.0, -2.212], [-6.519, 3.764, -2.212], [0.0, 0.0, -2.212], [-2.173, 3.764, -2.212], [-4.346, 7.528, -2.212], [-8.692, -5.018, -1.332], [-2.173, 6.273, -1.332], [-6.519, -1.255, -1.332], [-8.692, 2.509, -1.332], [-2.173, -1.255, -1.332], [-4.346, 2.509, -1.332], [-6.519, 6.273, -1.332], [-8.692, -5.018, 1.332], [-2.173, 6.273, 1.332], [-6.519, -1.255, 1.332], [-8.692, 2.509, 1.332], [-2.173, -1.255, 1.332], [-4.346, 2.509, 1.332], [-6.519, 6.273, 1.332], [-6.519, -3.764, 2.212], [-8.692, 0.0, 2.212], [-4.346, 0.0, 2.212], [-6.519, 3.764, 2.212], [0.0, 0.0, 2.212], [-2.173, 3.764, 2.212], [-4.346, 7.528, 2.212], [-6.519, -3.764, 4.877], [-8.692, 0.0, 4.877], [-4.346, 0.0, 4.877], [-6.519, 3.764, 4.877], [0.0, 0.0, 4.877], [-2.173, 3.764, 4.877], [-4.346, 7.528, 4.877], [-8.692, -5.018, 5.757], [-2.173, 6.273, 5.757], [-6.519, -1.255, 5.757], [-8.692, 2.509, 5.757], [-2.173, -1.255, 5.757], [-4.346, 2.509, 5.757], [-6.519, 6.273, 5.757], [-8.794, -4.907, 8.494], [-2.36, 6.585, 8.41], [-6.669, -1.268, 8.428], [-8.322, 2.339, 8.424], [-2.038, -1.174, 8.499], [-4.28, 2.468, 8.494], [-6.664, 6.042, 8.476], [-10.428, 3.734, 8.61], [-6.475, -3.755, 9.336], [-8.819, -0.048, 9.484], [-2.413, 4.193, 9.235], [-4.689, 7.576, 9.336], [-4.464, -0.123, 9.115], [-6.365, 3.616, 9.808], [-10.361, -6.181, 10.824], [-6.721, -2.999, 11.884], [-10.063, 3.84, 11.612], [-9.573, 0.161, 12.079], [-3.832, -0.406, 11.75], [-5.343, 7.205, 11.906], [-2.645, 3.802, 11.91], [-6.276, 3.046, 12.424], [-3.472, 9.279, 12.928], [-6.624, -0.172, 12.933], [-7.896, 5.682, 12.887], [-4.532, -2.637, 13.978], [-8.845, -6.587, 13.777], [-3.377, 1.251, 14.249], [-9.84, -0.629, 14.476], [-4.235, 5.382, 13.976], [-8.824, 2.509, 14.207], [-8.968, -3.54, 13.756], [-2.813, -2.101, 15.656], [-5.237, -4.338, 15.614], [-7.859, -0.301, 15.777], [-0.935, -0.355, 15.74], [-5.572, -1.225, 15.675], [-7.295, -5.835, 15.724], [-2.696, 8.194, 15.86], [-6.12, 1.564, 15.993], [-6.727, 4.382, 15.976], [-4.34, 3.379, 16.188], [-1.129, 2.29, 16.066], [-2.074, 5.194, 15.968], [-8.966, 2.491, 17.471], [-4.646, 6.293, 17.534], [-7.792, -3.152, 17.318], [-3.461, 0.477, 17.615], [-2.406, 3.576, 17.851], [-6.748, 0.106, 18.077], [-3.373, 9.356, 17.995], [-7.842, 5.484, 17.905], [-9.89, -0.708, 18.48], [-5.648, 3.076, 18.751], [-8.809, -6.343, 18.641], [-4.607, -2.542, 18.405], [-2.76, 2.236, 20.232], [-7.164, -1.685, 20.221], [-3.919, 8.178, 20.178], [-8.345, 3.853, 20.244], [-9.427, -3.546, 20.313], [-5.41, 0.105, 20.308], [-10.561, 2.134, 20.266], [-6.846, 5.836, 20.185], [-3.158, 4.704, 20.101], [-7.798, 1.249, 20.171], [-2.333, -0.739, 20.282], [-6.784, -4.165, 20.243], [-10.005, -0.64, 21.82], [-5.769, 3.071, 22.006], [-8.942, -6.372, 21.96], [-4.615, -2.583, 22.031], [-3.541, 0.615, 21.926], [-8.04, -3.184, 22.368], [-4.663, 6.164, 21.362], [-8.994, 2.41, 22.275], [-2.552, 3.741, 23.016], [-6.781, -0.139, 23.14], [-3.653, 9.298, 23.382], [-7.943, 5.662, 23.12]]}, "structure_relaxed_in_r2scan": {"lattice_angstrom": [[-2.173, 11.292, 0.0], [-8.692, -7.528, 0.0], [1.698, 6.235, 42.605]], "species": ["Os", "Os", "Os", "Os", "Os", "Os", "Os", "Os", "Os", "Os", "Os", "Os", "Os", "Os", "La", "La", "La", "Os", "Os", "La", "La", "La", "La", "Se", "Se", "Se", "Se", "Se", "Se", "Se", "Cd", "Se", "Cd", "Cd", "Cd", "La", "Cd", "La", "Cd", "Cd", "Se", "Se", "Se", "Se", "Se", "Se", "Se", "Cd", "Cd", "Cd", "Cd", "Cd", "Cd", "Cd", "Se", "Se", "Se", "Se", "Se", "Se", "Se", "Cd", "Cd", "Cd", "Cd", "Cd", "Cd", "Cd", "Se", "Se", "Se", "Se", "Se", "Se", "Se", "Cd", "Cd", "Cd", "Cd", "Cd", "Cd", "Cd", "Se", "Se", "Se", "Se", "Se", "Se", "Se", "Cd", "Cd", "Cd", "Cd", "Cd", "Cd", "Cd", "Se", "Se", "Se", "Se", "Se", "Se", "Se", "Cd", "Cd", "Cd", "Cd", "Cd", "Cd", "Cd", "Se", "Se", "Se", "Se", "Se", "Se", "Se", "Cd", "Cd", "Cd", "Cd", "Cd", "Cd", "Cd", "La", "Se", "Se", "Se", "Se", "Se", "Se", "Se", "La", "La", "La", "Os", "Os", "La", "Os", "La", "La", "La", "Os", "Os", "Os", "Os", "Os", "Os", "Os", "Os", "Os", "Os", "Os", "Os", "La", "La", "La", "La", "Os", "Os", "Os", "Os", "La", "La", "La", "La", "Os", "Os", "Os", "Os", "Os", "Os", "Os", "Os", "Os", "Os", "Os", "Os", "La", "La", "La", "La", "Os", "Os", "Os", "Os", "La", "La", "La", "La"], "cartesian_positions_angstrom": [[-2.944, 4.772, -18.138], [-6.656, 5.74, -18.161], [-6.034, 0.11, -18.891], [-2.526, 2.278, -18.191], [-3.443, 8.297, -18.223], [-1.945, -0.621, -18.121], [-9.16, -3.553, -18.226], [-7.068, -1.826, -17.865], [-6.573, -4.356, -17.856], [-7.868, 1.301, -17.835], [-8.304, 4.04, -17.633], [-10.199, 2.204, -17.716], [-4.524, 6.376, -17.229], [-3.96, 0.47, -17.502], [-4.441, -2.519, -16.326], [-1.282, 6.345, -16.305], [-0.355, 1.57, -16.255], [-7.692, -3.232, -15.906], [-8.879, 2.694, -15.572], [-3.849, 3.434, -15.541], [-7.645, 5.566, -15.03], [-6.728, 0.183, -15.208], [-3.158, 9.508, -15.044], [-4.587, 6.655, -14.787], [-3.616, 0.288, -15.014], [-1.07, 3.99, -14.282], [-6.602, 2.993, -14.17], [-6.234, -2.956, -13.881], [-9.505, 0.447, -13.862], [-10.005, 4.133, -13.666], [-2.938, 6.005, -12.179], [-6.436, 0.165, -12.126], [-5.444, 4.579, -12.038], [-1.612, 0.399, -11.975], [-3.102, 2.81, -11.974], [-8.308, -2.053, -11.904], [-6.366, 7.251, -11.879], [-8.499, 2.282, -11.802], [-3.62, 8.755, -11.636], [-4.172, -1.228, -11.631], [-6.607, -3.645, -9.598], [-10.737, 3.75, -9.508], [-8.782, -0.011, -9.459], [-6.591, 3.713, -9.46], [-2.065, 3.779, -9.41], [-4.405, 7.554, -9.138], [-4.245, 0.032, -9.137], [-8.617, -5.044, -8.444], [-2.229, 6.258, -8.415], [-6.49, -1.199, -8.435], [-8.707, 2.474, -8.316], [-2.035, -1.192, -8.375], [-4.308, 2.592, -8.45], [-6.666, 6.28, -8.463], [-8.692, -5.018, -5.757], [-2.173, 6.273, -5.757], [-6.519, -1.255, -5.757], [-8.692, 2.509, -5.757], [-2.173, -1.255, -5.757], [-4.346, 2.509, -5.757], [-6.519, 6.273, -5.757], [-6.519, -3.764, -4.877], [-8.692, 0.0, -4.877], [-4.346, 0.0, -4.877], [-6.519, 3.764, -4.877], [0.0, 0.0, -4.877], [-2.173, 3.764, -4.877], [-4.346, 7.528, -4.877], [-6.519, -3.764, -2.212], [-8.692, 0.0, -2.212], [-4.346, 0.0, -2.212], [-6.519, 3.764, -2.212], [0.0, 0.0, -2.212], [-2.173, 3.764, -2.212], [-4.346, 7.528, -2.212], [-8.692, -5.018, -1.332], [-2.173, 6.273, -1.332], [-6.519, -1.255, -1.332], [-8.692, 2.509, -1.332], [-2.173, -1.255, -1.332], [-4.346, 2.509, -1.332], [-6.519, 6.273, -1.332], [-8.692, -5.018, 1.332], [-2.173, 6.273, 1.332], [-6.519, -1.255, 1.332], [-8.692, 2.509, 1.332], [-2.173, -1.255, 1.332], [-4.346, 2.509, 1.332], [-6.519, 6.273, 1.332], [-6.519, -3.764, 2.212], [-8.692, 0.0, 2.212], [-4.346, 0.0, 2.212], [-6.519, 3.764, 2.212], [0.0, 0.0, 2.212], [-2.173, 3.764, 2.212], [-4.346, 7.528, 2.212], [-6.519, -3.764, 4.877], [-8.692, 0.0, 4.877], [-4.346, 0.0, 4.877], [-6.519, 3.764, 4.877], [0.0, 0.0, 4.877], [-2.173, 3.764, 4.877], [-4.346, 7.528, 4.877], [-8.692, -5.018, 5.757], [-2.173, 6.273, 5.757], [-6.519, -1.255, 5.757], [-8.692, 2.509, 5.757], [-2.173, -1.255, 5.757], [-4.346, 2.509, 5.757], [-6.519, 6.273, 5.757], [-8.742, -4.934, 8.474], [-2.291, 6.636, 8.404], [-6.663, -1.287, 8.415], [-8.288, 2.278, 8.401], [-2.038, -1.163, 8.464], [-4.241, 2.477, 8.451], [-6.619, 6.027, 8.447], [-10.38, 3.653, 8.842], [-6.423, -3.77, 9.347], [-8.766, -0.061, 9.678], [-2.294, 4.187, 9.082], [-4.645, 7.583, 9.297], [-4.462, -0.122, 9.094], [-6.346, 3.585, 9.793], [-10.416, -6.168, 10.8], [-6.658, -2.935, 11.893], [-10.058, 3.877, 11.632], [-9.674, 0.132, 12.286], [-3.908, -0.297, 11.741], [-5.45, 7.331, 11.844], [-2.638, 3.907, 11.77], [-6.246, 3.083, 12.398], [-3.592, 9.379, 12.969], [-6.66, -0.164, 13.013], [-7.921, 5.687, 12.996], [-4.677, -2.693, 13.843], [-8.948, -6.543, 13.748], [-3.474, 1.494, 14.195], [-9.82, -0.566, 14.724], [-4.284, 5.46, 13.853], [-8.815, 2.634, 14.266], [-9.024, -3.538, 13.659], [-2.921, -2.159, 15.568], [-5.102, -4.243, 15.613], [-7.747, -0.169, 15.91], [-1.002, -0.276, 15.719], [-5.553, -1.189, 15.645], [-7.355, -5.89, 15.838], [-2.784, 8.382, 15.818], [-6.133, 1.695, 15.952], [-6.742, 4.505, 15.898], [-4.437, 3.518, 16.147], [-1.088, 2.316, 16.06], [-2.104, 5.042, 15.837], [-9.006, 2.549, 17.558], [-4.634, 6.331, 17.44], [-7.742, -3.151, 17.217], [-3.504, 0.509, 17.57], [-2.383, 3.574, 17.821], [-6.72, 0.014, 18.206], [-3.48, 9.434, 17.963], [-7.911, 5.605, 17.839], [-9.972, -0.653, 18.342], [-5.708, 3.086, 18.741], [-8.942, -6.321, 18.677], [-4.571, -2.517, 18.412], [-2.952, 2.166, 20.25], [-7.261, -1.631, 20.04], [-3.826, 8.313, 20.118], [-8.429, 4.078, 20.211], [-9.351, -3.389, 20.105], [-5.191, 0.26, 20.267], [-10.534, 2.184, 20.326], [-6.729, 5.897, 20.065], [-3.05, 4.633, 20.046], [-7.802, 1.22, 20.208], [-2.444, -0.669, 20.334], [-6.794, -4.259, 20.122], [-9.864, -0.608, 21.723], [-5.63, 3.136, 21.901], [-8.918, -6.295, 21.903], [-4.591, -2.552, 21.966], [-3.517, 0.625, 22.11], [-7.759, -3.196, 22.224], [-4.528, 6.24, 21.206], [-8.787, 2.508, 22.146], [-2.393, 3.795, 22.94], [-6.732, -0.126, 22.928], [-3.54, 9.372, 23.271], [-7.793, 5.644, 22.965]]}}], "notes_on_the_results": {"notes": ["in cell 1 the two interfaces together are rich in the semiconductor's anions, as the search could choose among a face's endings and add atoms; a real contact with fewer to draw on could have another barrier", "at electron barriers under 0.16 eV the Fermi level is inside r²SCAN's own conduction band, whose electrons may hold the barrier up", "in its cell the two crystals have mixed, so the interface isn't abrupt: the barrier there is that of the mixed layer found, and not of the contact's own crystal and face, and the interface energy includes the heat of that reaction, as far as this thin cell and short search let it go", "the search could add or remove atoms at the chemical potentials given, as if from a reservoir, and the interface energy includes what that gained; had the two crystals been their only source, with pure elements left over, the same cells would give −1.03 J/m², or less if those elements reacted in turn", "the calculated gap is 0.2 to 0.4 eV narrower than the measured one"]}, "run_times": ["structure search with the learned potential PET-MAD, 2 runs (132 to 190 atoms): 962 to 1,634 s each on 16 vCPUs (AMD EPYC).", "r²SCAN relaxation in our DFT code (190 atoms): 1,755 s on 60 vCPUs (Intel Xeon).", "r²SCAN single point in our DFT code (190 atoms): 3,432 s on 60 vCPUs (AMD EPYC)."]}